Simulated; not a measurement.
{"formula": "CaV2O6", "space_group": "C2/m", "property": "relaxed structure and ground state", "method": {"name": "vdW-DF3-opt2", "program": "VASP 6.6.1", "in_general": "The crystal is relaxed with density functional theory in VASP, a plane-wave PAW code, using vdW-DF3-opt2, a nonlocal van der Waals functional, with spin. DFT starts from a learned potential's guess (PET-MAD or PET-OMat) where that lies near the starting structure, and from the starting structure too where the guess goes far. A few collinear magnetic orders are tried wherever a moment survives, and the relaxation keeps the starting symmetry unless such an order lowers it. All this is at 0 K, for perfectly ordered crystals, without zero-point energy, spin–orbit coupling or a Hubbard U. VASP gives the energies, forces and stresses, and our own optimiser moves the atoms and the cell, with the stress corrected for the finite cutoff."}, "structure": {"cell": {"a": 9.911, "b": 3.637, "c": 7.132, "beta": 104.56}, "sites": [["Ca", "2a", 0, 0, 0], ["V", "4i", 0.2293, 0, 0.6688], ["O", "4i", 0.0776, 0, 0.72], ["O", "4i", 0.2539, 0, 0.3992], ["O", "4i", 0.3546, 0, 0.8785]], "relaxed_in": "vdW-DF3-opt2", "starting_structure": "a calculated one from the Materials Project", "before_relaxation": {"space_group": "C2/m", "cell": {"a": 10.053, "b": 3.643, "c": 7.138, "beta": 104.05}, "sites": [["Ca", "2a", 0, 0, 0], ["V", "4i", 0.2327, 0, 0.6695], ["O", "4i", 0.0832, 0, 0.723], ["O", "4i", 0.2498, 0, 0.3978], ["O", "4i", 0.3567, 0, 0.8769]]}}, "values": {"volume_Å3_per_atom": 13.83, "density_g_per_cm3": 3.18, "formation_energy_eV_per_atom": -2.779, "band_gap_eV": 2.74, "least_direct_gap_eV": 2.74, "magnetic_order": "none"}, "notes_on_the_results": {"notes": ["Relaxed CaV₂O₆: space group C2/m, 9 atoms in the primitive cell, 13.83 Å³ per atom, 3.18 g/cm³", "Neighbours: Ca has 6 O (2 at 2.31 and 4 at 2.35 Å) [CaO₆ octahedron, angles 78 to 102°]. V has 5 O (2 at 1.63 to 1.69 and 3 at 1.90 to 2.00 Å, the nearest two 108° apart). O1 has 1 V at 1.63 Å and 1 Ca at 2.31 Å. O2 has 3 V (2 at 1.90 and 1 at 2.00 Å). O3 has 1 V at 1.69 Å and 2 Ca at 2.35 Å. The shortest V–V distance is 3.13 Å, Ca–V 3.59 Å and Ca–Ca 3.64 Å.", "DFT ends in this structure both from the starting structure and from a learned potential's guess.", "Formation energy: −2.779 eV per atom, from fcc Ca (space group Fm-3m), bcc V (space group Im-3m) and O₂ molecules.", "Magnetism: no moments survive from a start with parallel spins.", "Band gap (vdW-DF3-opt2): 2.74 eV, direct, at the zone-boundary point k = (1, 0, 0). Here k is in the reciprocal axes of the conventional cell."]}, "run_times": {"this_calculation": ["VASP, vdW-DF3-opt2 single point, 3 runs (9 atoms): from 66 s (36 k-points, spin-polarised, light settings) to 73 s (192 k-points) on 16 vCPUs (AMD EPYC), summing to 3.4 min.", "The learned potential PET-OMat, finite-difference Hessian to precondition DFT's relaxation, 3 runs (9 atoms): 9 to 10 s each on 4 vCPUs, summing to 29 s.", "VASP, vdW-DF3-opt2 relaxation, 3 runs (9 atoms): from 87 s (50 k-points, 3 steps) to 5.2 min (36 k-points, 10 steps) on 16 vCPUs (AMD EPYC), summing to 8.7 min.", "VASP, vdW-DF3-opt2 single point with band energies (9 atoms, 100 k-points, bands at 166 k-points): 91 s on 16 vCPUs (AMD EPYC).", "Together these used 3.7 vCPU-hours."]}}